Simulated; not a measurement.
{"material": "amorphous Si₀.₇Ga₀.₃O₁.₁₃N₀.₄₈ on 4H-SiC", "family": "amorphous insulators on GaN and silicon carbide", "design": {"channel": "4H-SiC", "host": "Si", "guest": "Ga", "share": 0.3, "nitrogen": 0.3}, "what": "one cell of amorphous Si₀.₇Ga₀.₃O₁.₁₃N₀.₄₈", "formula": "Ga14N22O54Si33", "method": "Quenched from the melt with the learned potential PET-MAD, which also gave the vibrations, and relaxed with its cell in r²SCAN (our DFT code). The gap with vibrations is from one snapshot, so its difference from the gap at rest is noisy. A gap is at Γ. It passes over one filled level for every 20 anions, and up to as many empty ones that are spread over fewer than ten atoms. The optical permittivity is from r²SCAN in VASP.", "check_against_measurements": {"summary": "Barriers for holes were compared with 18 photoemission values from three groups, mostly of simple oxides on GaN. A change of insulator within one group's values was 0.63 eV off, against 1.03 eV for predicting no change, but among the metal oxides alone it was hardly better than predicting no change. Barriers for electrons failed the same check (1.6 eV off, no better than no change), and oxynitrides, the interface's own dipole and the other properties are unchecked.", "properties": {"barrier for holes": {"bar": "missed, with an error in a change of 0.63 eV, where 0.5 was allowed and predicting no change gives 1.03", "least_change_taken_as_resolved": "0.65 eV"}}, "failed": {"barrier for electrons": "an error in a change of 1.63 eV, against a bar of 0.50 and 1.60 for predicting no change"}}, "known_limit": "Against 12 measured cases on GaN and SiC, ten of this method's conduction edges were within about 0.8 eV, as often high as low. MgO's was about 3 eV too low, and that of an oxide of Al and Ti 1.5 eV too high. So a change in the barrier for electrons between insulators was no better than predicting none.", "caveats": ["By our own rule, a cell is partly crystallised if its cations' strongest Bragg peak is over half a perfect crystal's. Glassy ones have 0.15 to 0.4 of it, and some lie between.", "The hybrid's gaps of these glasses can miss those of real films by about 2 eV either way. Silica's is 9.9 eV against a measured 8.9 (Afanas'ev and Stesmans, 2000), and MgO's barriers on GaN are 2.3 eV for holes and 0.1 for electrons, against a measured 1.2 and 2.8 (Supardan and colleagues, 2019)."], "quench_ps": 13.8, "partly_crystallised": false, "density_g_cm3": 2.819, "optical_permittivity_zz": 2.643, "gap_ev": {"r2scan": 3.477, "hse06": 4.436, "dielectric_dependent_pbe0": 6.369, "dielectric_dependent_pbe0_with_vibrations": 6.127}, "cations": {"Ga": {"anions_around": 3.714, "median_bond_angstrom": 1.873}, "Si": {"anions_around": 4.0, "median_bond_angstrom": 1.651}}, "largest_force_left_ev_angstrom": 0.041, "structure_from_learned_potential": {"lattice_angstrom": [[12.21, 0.0, 0.0], [0.0, 12.21, 0.0], [0.0, 0.0, 12.21]], "sites_fractional": [["O", 0.2423, 0.4569, 0.3859], ["O", 0.3431, 0.0941, 0.8437], ["N", 0.4305, 0.4824, 0.0908], ["O", 0.5105, 0.1453, 0.2627], ["Ga", 0.4478, 0.5464, 0.3669], ["N", 0.2177, 0.6865, 0.8484], ["Si", 0.3107, 0.3543, 0.4394], ["O", 0.3647, 0.2879, 0.7586], ["Ga", 0.1716, 0.0986, 0.879], ["O", 0.3593, 0.6223, 0.2771], ["O", 0.4432, 0.0723, 0.4507], ["O", 0.8433, 0.7043, 0.5755], ["Si", 0.901, 0.9811, 0.5483], ["N", 0.3936, 0.9991, 0.0449], ["Si", 0.5731, 0.6714, 0.818], ["N", 0.2842, 0.3576, 0.5738], ["Si", 0.695, 0.498, 0.7051], ["Ga", 0.6568, 0.7478, 0.0953], ["Ga", 0.2808, 0.4854, 0.0698], ["Ga", 0.3574, 0.7346, 0.8117], ["Si", 0.7737, 0.6912, 0.4651], ["O", 0.8122, 0.8978, 0.3108], ["Si", 0.8535, 0.1215, 0.7365], ["Si", 0.9627, 0.2553, 0.1682], ["O", 0.379, 0.7809, 0.1294], ["Si", 0.2756, 0.9857, 0.2728], ["Si", 0.6053, 0.108, 0.8073], ["O", 0.5847, 0.5377, 0.3052], ["Ga", 0.1269, 0.5787, 0.7816], ["O", 0.858, 0.2533, 0.2522], ["N", 0.4151, 0.949, 0.2597], ["Si", 0.5003, 0.0329, 0.3377], ["O", 0.677, 0.5921, 0.8006], ["N", 0.1835, 0.4346, 0.7526], ["O", 0.6259, 0.6075, 0.0745], ["O", 0.8818, 0.3095, 0.4619], ["Si", 0.3121, 0.4011, 0.6995], ["Ga", 0.1923, 0.2372, 0.6148], ["O", 0.2086, 0.9548, 0.8922], ["N", 0.997, 0.8911, 0.5092], ["O", 0.5992, 0.9923, 0.872], ["O", 0.6248, 0.7799, 0.8767], ["Si", 0.298, 0.6921, 0.1873], ["Si", 0.1325, 0.3445, 0.845], ["N", 0.5692, 0.8686, 0.0667], ["O", 0.5957, 0.5268, 0.621], ["O", 0.0702, 0.2166, 0.5263], ["N", 0.8325, 0.4743, 0.3159], ["O", 0.9354, 0.1931, 0.0541], ["O", 0.8709, 0.6888, 0.355], ["N", 0.4161, 0.8639, 0.8773], ["Ga", 0.2525, 0.2674, 0.0366], ["Si", 0.16, 0.6781, 0.979], ["O", 0.9017, 0.011, 0.6795], ["O", 0.7743, 0.9465, 0.5193], ["O", 0.489, 0.6163, 0.9114], ["O", 0.6173, 0.9785, 0.3641], ["O", 0.8929, 0.2237, 0.6591], ["N", 0.1991, 0.3892, 0.9685], ["Si", 0.474, 0.5813, 0.6289], ["N", 0.6814, 0.3487, 0.3782], ["Si", 0.1407, 0.4524, 0.2975], ["Si", 0.3164, 0.1057, 0.4793], ["Si", 0.4431, 0.8949, 0.1259], ["O", 0.3967, 0.5, 0.7039], ["Si", 0.9369, 0.5536, 0.363], ["O", 0.4288, 0.5952, 0.5066], ["Ga", 0.1231, 0.2242, 0.3603], ["O", 0.2011, 0.4208, 0.1843], ["O", 0.2777, 0.1126, 0.2155], ["N", 0.3988, 0.2581, 0.0623], ["O", 0.6756, 0.378, 0.7502], ["N", 0.1675, 0.143, 0.0238], ["N", 0.4797, 0.6942, 0.7157], ["O", 0.0108, 0.6137, 0.6963], ["Si", 0.4918, 0.3577, 0.0779], ["O", 0.9877, 0.3829, 0.1357], ["Si", 0.8652, 0.7907, 0.2534], ["Si", 0.909, 0.2508, 0.9356], ["Si", 0.3398, 0.9731, 0.9155], ["Si", 0.5291, 0.543, 0.0148], ["O", 0.8193, 0.5105, 0.6599], ["N", 0.2408, 0.6282, 0.0784], ["O", 0.1514, 0.2186, 0.7837], ["Ga", 0.045, 0.4388, 0.0115], ["Si", 0.5499, 0.8814, 0.9225], ["O", 0.5724, 0.4148, 0.9745], ["Ga", 0.4166, 0.1267, 0.1299], ["O", 0.4348, 0.3781, 0.3835], ["N", 0.064, 0.1712, 0.2277], ["Ga", 0.1162, 0.9435, 0.4605], ["O", 0.0651, 0.5815, 0.9478], ["O", 0.7222, 0.1149, 0.7446], ["O", 0.1065, 0.7879, 0.0394], ["Ga", 0.6666, 0.328, 0.8869], ["Si", 0.8188, 0.3354, 0.3477], ["O", 0.5085, 0.1179, 0.7135], ["Si", 0.9346, 0.2159, 0.5345], ["O", 0.7893, 0.7478, 0.1573], ["N", 0.0032, 0.3456, 0.8921], ["Si", 0.11, 0.8282, 0.1667], ["O", 0.9581, 0.5484, 0.4938], ["O", 0.6847, 0.7817, 0.4306], ["O", 0.796, 0.3133, 0.9502], ["O", 0.1963, 0.7611, 0.2442], ["Si", 0.694, 0.4894, 0.3603], ["O", 0.5891, 0.2025, 0.8958], ["O", 0.9881, 0.8156, 0.2179], ["O", 0.7174, 0.5748, 0.4611], ["Si", 0.3827, 0.1569, 0.7281], ["N", 0.2695, 0.2214, 0.4105], ["N", 0.2424, 0.9993, 0.4109], ["Si", 0.1505, 0.0946, 0.151], ["Ga", 0.5544, 0.2998, 0.3097], ["O", 0.0622, 0.3586, 0.347], ["O", 0.9095, 0.1425, 0.8543], ["O", 0.9066, 0.0983, 0.4813], ["Si", 0.7202, 0.9084, 0.4067], ["O", 0.0537, 0.5585, 0.2987], ["N", 0.299, 0.1202, 0.6179], ["N", 0.163, 0.957, 0.1891], ["O", 0.5805, 0.3249, 0.1668], ["Si", 0.9133, 0.592, 0.6133]]}, "structure_after_r2scan": {"lattice_angstrom": [[12.028, 0.069, 0.004], [0.069, 12.45, -0.016], [0.004, -0.016, 12.095]], "sites_fractional": [["O", 0.2467, 0.4555, 0.3832], ["O", 0.3455, 0.0968, 0.8441], ["N", 0.4311, 0.4844, 0.0927], ["O", 0.5136, 0.1436, 0.2584], ["Ga", 0.4433, 0.542, 0.3645], ["N", 0.2167, 0.6861, 0.8491], ["Si", 0.3125, 0.3517, 0.4393], ["O", 0.3682, 0.2883, 0.7578], ["Ga", 0.1753, 0.1102, 0.8861], ["O", 0.3599, 0.6272, 0.2774], ["O", 0.4471, 0.0735, 0.4487], ["O", 0.8413, 0.7009, 0.5749], ["Si", 0.9014, 0.981, 0.5503], ["N", 0.3959, 0.0006, 0.0428], ["Si", 0.5721, 0.6675, 0.8168], ["N", 0.2809, 0.3563, 0.574], ["Si", 0.6952, 0.4941, 0.7041], ["Ga", 0.6561, 0.7424, 0.0878], ["Ga", 0.2809, 0.4903, 0.0648], ["Ga", 0.3558, 0.7364, 0.811], ["Si", 0.7714, 0.6899, 0.4629], ["O", 0.8153, 0.8931, 0.3133], ["Si", 0.8581, 0.1212, 0.7394], ["Si", 0.963, 0.2571, 0.1696], ["O", 0.3757, 0.7842, 0.1256], ["Si", 0.2771, 0.9862, 0.2729], ["Si", 0.6064, 0.1048, 0.8098], ["O", 0.5814, 0.5362, 0.3006], ["Ga", 0.1273, 0.578, 0.7833], ["O", 0.8557, 0.2567, 0.2518], ["N", 0.4177, 0.948, 0.2589], ["Si", 0.5032, 0.0336, 0.334], ["O", 0.6767, 0.5874, 0.8002], ["N", 0.1834, 0.4363, 0.7542], ["O", 0.6325, 0.6028, 0.0689], ["O", 0.8828, 0.3067, 0.4628], ["Si", 0.3124, 0.4, 0.6999], ["Ga", 0.1923, 0.2372, 0.618], ["O", 0.2053, 0.9662, 0.894], ["N", 0.9991, 0.8915, 0.5122], ["O", 0.6003, 0.9882, 0.8692], ["O", 0.6234, 0.7758, 0.8731], ["Si", 0.2973, 0.6958, 0.1873], ["Si", 0.1325, 0.3481, 0.8467], ["N", 0.5692, 0.8638, 0.0627], ["O", 0.5952, 0.523, 0.6188], ["O", 0.0708, 0.2109, 0.5259], ["N", 0.8328, 0.4734, 0.3169], ["O", 0.9357, 0.1961, 0.0552], ["O", 0.8708, 0.6857, 0.3522], ["N", 0.4136, 0.8659, 0.8724], ["Ga", 0.2371, 0.284, 0.0658], ["Si", 0.1564, 0.6796, 0.9797], ["O", 0.9058, 0.0124, 0.6822], ["O", 0.7736, 0.9446, 0.5233], ["O", 0.4878, 0.6154, 0.9126], ["O", 0.6213, 0.9788, 0.3616], ["O", 0.893, 0.2213, 0.6601], ["N", 0.1952, 0.3941, 0.9708], ["Si", 0.4719, 0.5774, 0.6281], ["N", 0.6804, 0.3519, 0.3788], ["Si", 0.1428, 0.4468, 0.296], ["Si", 0.319, 0.1079, 0.4783], ["Si", 0.4432, 0.8952, 0.1237], ["O", 0.3973, 0.4968, 0.7048], ["Si", 0.9383, 0.5526, 0.3602], ["O", 0.4234, 0.5894, 0.5056], ["Ga", 0.1226, 0.2236, 0.365], ["O", 0.2086, 0.4085, 0.1832], ["O", 0.2789, 0.1103, 0.2163], ["N", 0.3906, 0.2646, 0.0703], ["O", 0.6764, 0.3762, 0.7488], ["N", 0.1687, 0.1538, 0.0303], ["N", 0.4772, 0.6894, 0.714], ["O", 0.0104, 0.6132, 0.6966], ["Si", 0.4882, 0.3587, 0.0798], ["O", 0.9909, 0.382, 0.1369], ["Si", 0.8651, 0.788, 0.2521], ["Si", 0.909, 0.2525, 0.9359], ["Si", 0.3394, 0.9761, 0.9133], ["Si", 0.5311, 0.5398, 0.0136], ["O", 0.8203, 0.5079, 0.6567], ["N", 0.2347, 0.6283, 0.0829], ["O", 0.1531, 0.2247, 0.7853], ["Ga", 0.0388, 0.4433, 0.0095], ["Si", 0.5498, 0.8791, 0.9184], ["O", 0.569, 0.4125, 0.9717], ["Ga", 0.4155, 0.1299, 0.1228], ["O", 0.4375, 0.376, 0.3837], ["N", 0.0634, 0.1732, 0.2318], ["Ga", 0.1189, 0.9459, 0.4648], ["O", 0.061, 0.5847, 0.9482], ["O", 0.7256, 0.1147, 0.7496], ["O", 0.1081, 0.7915, 0.0377], ["Ga", 0.6617, 0.3228, 0.8847], ["Si", 0.8189, 0.3376, 0.3491], ["O", 0.5122, 0.118, 0.7123], ["Si", 0.933, 0.2116, 0.5341], ["O", 0.7881, 0.7463, 0.1555], ["N", 0.9996, 0.3484, 0.8917], ["Si", 0.1109, 0.8328, 0.1659], ["O", 0.9616, 0.5492, 0.4915], ["O", 0.6834, 0.7824, 0.431], ["O", 0.7916, 0.3093, 0.9513], ["O", 0.1976, 0.7677, 0.2458], ["Si", 0.6914, 0.4893, 0.3588], ["O", 0.5871, 0.1977, 0.8993], ["O", 0.9884, 0.8139, 0.216], ["O", 0.7132, 0.5774, 0.4573], ["Si", 0.3853, 0.1591, 0.7282], ["N", 0.2728, 0.2218, 0.4089], ["N", 0.2437, 0.0029, 0.4118], ["Si", 0.1498, 0.0961, 0.1531], ["Ga", 0.5563, 0.2966, 0.308], ["O", 0.0643, 0.358, 0.3498], ["O", 0.9171, 0.1446, 0.8562], ["O", 0.9036, 0.0961, 0.4821], ["Si", 0.7212, 0.9062, 0.4087], ["O", 0.0565, 0.5529, 0.2934], ["N", 0.3009, 0.1232, 0.6181], ["N", 0.1618, 0.9597, 0.188], ["O", 0.5827, 0.3252, 0.1649], ["Si", 0.9131, 0.5909, 0.6119]]}, "run_times": ["r²SCAN and HSE06 on the channel's crystal in our DFT code (8 atoms): 8 s on 16 vCPUs (Intel Xeon).", "melt, quench and vibrations of the glass with PET-MAD, 6 runs (123 atoms): 2,145 to 3,449 s each on 4 vCPUs (AMD EPYC).", "r²SCAN relaxation of the glass in our DFT code, 6 runs (123 atoms): 153 to 529 s each on 16 vCPUs (AMD EPYC, Intel Xeon).", "levels of the glass in our DFT code, once with HSE06 and twice with dielectric-dependent PBE0, 6 runs (123 atoms): 252 to 461 s each on 16 vCPUs (AMD EPYC, Intel Xeon).", "melt and quench of the insulator on the channel with PET-MAD, 10 runs (301 atoms): 1,266 to 3,832 s each on 16 vCPUs (AMD EPYC, Intel Xeon).", "r²SCAN relaxation of the stack in our DFT code, 10 runs (397 atoms): 159 to 298 s each on 16 vCPUs (AMD EPYC, Intel Xeon)."]}